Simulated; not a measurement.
{"formula": "RhPTe", "space_group": "P2_1/c", "property": "Bader charges", "method": {"name": "r²SCAN, with Bader's analysis of the density", "program": "our DFT code", "known_error": "In our tests on over 100 crystals, our DFT code's and VASP's mean charges of an element differed by 0.01 e in the median, and by about 0.3 e at most, in perchlorates, where our DFT code's match a calculation with all the electrons."}, "notes": ["A Bader charge is not an oxidation state: in a salt it's usually smaller, and in an alloy it also counts how the atoms share the space.", "Our own script averages the atoms' charges, and gives any maximum of the density on a bond between two like atoms of a non-metal or metalloid to those atoms.", "The values leave out spin–orbit coupling."], "caution": "The crystal's structure or ground state is in some doubt; see the notes after the results.", "structure": {"cell": {"a": 6.308, "b": 6.069, "c": 6.237, "beta": 104.4}, "sites": [["Rh", "4e", 0.2228, 0.0226, 0.2405], ["P", "4e", 0.131, 0.1261, 0.8627], ["Te", "4e", 0.3418, 0.6222, 0.1581]], "relaxed_in": "r²SCAN", "starting_structure": "a calculated one from the Alexandria database"}, "values": {"mean_charges_e": {"Rh": -0.07, "P": -0.05, "Te": 0.12}, "mean_basin_volumes_Å3": {"Rh": 16.5, "P": 17.0, "Te": 24.3}}, "ground_state": {"method": "r²SCAN", "program": "our DFT code", "energy_above_hull_meV_per_atom": 16, "magnetic_order": "none"}, "notes_on_the_results": {"notes": ["The remaining notes are on the crystal's structure and ground state.", "The crystal lies 16 meV per atom above another structure of this formula, one from Alexandria in space group Pbca.", "In r²SCAN, a gap as narrow as this crystal's is often half the real one, or less."]}, "run_times": {"this_property": ["Our DFT code, r²SCAN single point with Bader charges (12 atoms, 150 k-points): 27 s on 4 vCPUs (AMD EPYC)."]}}